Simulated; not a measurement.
{"formula": "Te2SeO7", "space_group": "Pmn2_1", "property": "point defect", "of": {"defect": "F on O's site", "site": ["O", "2a", 0, 0.103, 0.1293]}, "method": {"name": "DD-RSH-CAM supercell at one k-point, with the atoms held where r²SCAN+rVV10 left them after a search in PBEsol, and corrected for its size", "program": "VASP 6.6.1, with our DFT code for the band gap and the permittivities, and pydefect 0.10.1 for the correction", "known_error": "Seventeen donors' levels were 0.19 eV from measured ones on average, but the six deeper than 0.1 eV were 0.4 off and the worst 1.7."}, "notes": ["VASP then ran DD-RSH-CAM on four of the defect's structures and on the perfect cell, with the atoms held. Those are the states that were stable in r²SCAN or might become so, and the hybrid hasn't tested any other charge. The valence-band top is the perfect cell's highest level, moved by r²SCAN's step from its k-point to the true top, and the gap of 5.9 eV is DD-RSH-CAM's by our DFT code. These values leave out spin–orbit coupling, which narrows the ground state's gap by 0.04 eV. DD-RSH-CAM's share of exact exchange falls from 100% at short range to 25% at long range, which is the inverse of the crystal's electronic permittivity, and is half way between at 0.4 Å.", "Only the nearest neighbours are listed, so longer bonds may be left out.", "In our tests on nine oxides of Zn, Cd or main-group metals, DD-RSH-CAM's gap was always wider than the measured one, by 0.7 eV on average. So this gap may be too wide, and levels may lie nearer one edge or both than is given.", "The remaining notes are on the crystal's structure and ground state.", "The gap in r²SCAN+rVV10 is typically 20 to 30% too narrow, by our tests."], "caution": "Some of these results are doubtful; see the notes after them.", "structure": {"cell": {"a": 8.577, "b": 7.371, "c": 4.768}, "sites": [["Te", "4b", 0.2062, 0.1709, 0], ["Se", "2a", 0, 0.4595, 0.4315], ["O", "2a", 0, 0.103, 0.1293], ["O", "2a", 0, 0.3027, 0.6792], ["O", "2a", 0, 0.6649, 0.5561], ["O", "4b", 0.1588, 0.431, 0.2363], ["O", "4b", 0.2147, 0.9165, 0.8469]], "relaxed_in": "r²SCAN+rVV10", "starting_structure": "a calculated one from the Open Quantum Materials Database"}, "values": {"host_band_gap_eV": 5.86, "stable_charges": [1, -1], "transition_levels": [{"charges": "+1/-1", "above_valence_band_eV": 2.5, "below_conduction_band_eV": 3.36}]}, "ground_state": {"method": "r²SCAN+rVV10", "program": "our DFT code", "energy_above_hull_meV_per_atom": 37, "magnetic_order": "none"}, "notes_on_the_results": {"notes": ["Charges from +1 to −1 were calculated, in a supercell of 80 atoms whose images lie 11.3 Å apart. There, at one mean-value k-point, away from Γ, VASP relaxed 13 defect structures with PBEsol, and then, with r²SCAN+rVV10, the best at each charge that the defect held. A relaxation stops, often at its first step in the second functional, once it is predicted to gain under 4 meV more in the first or 8 meV in the second, and that gain is counted. One that runs out of steps may have up to 50 meV left. The size correction (after Kumagai and Oba) uses a static permittivity of 12.2 to 15.3 by axis. Of three sites it is on the one that is lowest at a charge of +1, by 0.07 and 0.13 eV in PBEsol. Its other charges were started only there, and on another site its levels may differ. Of the five sites that O has, only three were calculated.", "As the Fermi level rises through the gap, the defect's charge goes from +1 to −1. (+1/−1) lies 2.50 eV above the valence-band top and 3.36 eV below the conduction-band bottom. It takes more than one electron at once (negative U), and there the charge 0 lies 0.89 eV higher.", "Counting from the valence-band top, the study from r²SCAN+rVV10's energies, in HSE06's gap of 4.5 eV, has (+1/−1) at 1.51 eV. That puts (+1/−1) 3.04 eV below HSE06's conduction-band bottom.", "At a charge of +1, it has 2 Te at 2.15 Å and 1 O at 2.50 Å, where O had 2 Te at 1.94 Å and 1 O at 2.60 Å. At a charge of −1, it has 1 Te at 1.92 Å, where O had 2 Te at 1.94 Å (of which 1 Te is now 2.74 Å away), and one O atom has moved 1.2 Å off its site.", "At a charge of −1, DD-RSH-CAM leaves a force of 2.3 eV/Å, net of any in the perfect cell, on an atom, so that state might gain up to some tenths of an eV by relaxing."]}, "run_times": {"this_property": ["Our DFT code, r²SCAN DFPT permittivity and Born charges with their ground state (20 atoms, 45 k-points, further k-points of its own for the field's response): 19 s on 16 vCPUs (AMD EPYC).", "Our DFT code, RPA@r²SCAN dielectric matrix at one q-point with its ground state (20 atoms, 2 k-points, 1,257 empty bands, 150 eV screening cutoff): 36 s on 16 vCPUs (AMD EPYC).", "Our DFT code, DD-RSH-CAM single point (20 atoms, 24 k-points): 78 s on 16 vCPUs (AMD EPYC).", "Our DFT code, DD-RSH-CAM's screened stand-in single point with band energies (20 atoms, 24 k-points, bands at 4 k-points): 1.9 min on 16 vCPUs (AMD EPYC).", "Our DFT code, r²SCAN single point, 2 runs (20 atoms): 11 s (45 k-points) and 34 s (144 k-points) on 4 vCPUs (Intel Xeon).", "Our DFT code, r²SCAN single point with band energies, 2 runs (20 atoms, 45 k-points): 14 s (bands at 47 k-points) and 17 s (bands at 64 k-points) on 16 vCPUs (AMD EPYC).", "Our DFT code, r²SCAN single point with band energies, 2 runs (20 atoms): 16 s (72 k-points, bands at 4 k-points) and 23 s (45 k-points, bands at 10 k-points) on 4 vCPUs (AMD EPYC).", "Our DFT code, HSE06 single point with band energies (20 atoms, 24 k-points, bands at 4 k-points): 1.8 min on 16 vCPUs (AMD EPYC).", "Our DFT code, r²SCAN DFPT Γ-point phonons, permittivity and Born charges with their ground state (20 atoms, 45 k-points, further k-points of its own for the field's response): 56 s on 16 vCPUs (AMD EPYC).", "pydefect, finite-size charge corrections, 18 runs: 2 to 3 s each on 4 vCPUs (AMD EPYC), summing to 38 s.", "Its runs, timed or not, include those on the perfect crystal, and the semilocal search for the defect's structures."]}}